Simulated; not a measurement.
{"formula": "NpTe2", "space_group": "P4/nmm", "property": "band gap", "method": {"name": "HSE06, without phonons or spin–orbit coupling", "program": "dft", "known_error": "In our tests HSE06 left no gap in two magnets that are measured to have one of about 1 eV or more."}, "notes": ["The calculation keeps the crystal's symmetry, so it could miss a gap that needs orbitals or charges to order, or atoms to pair.", "The remaining notes are on the crystal's structure and ground state.", "One compound that might be among its lowest competing phases, Np₃Te₅ (structure by analogy, space group Pnma, with 32 atoms in its primitive cell), went uncalculated, so the energy above the hull may be too low.", "A partly filled 5f shell has several states in r²SCAN, and a calculation can end in one that is up to 0.1 eV per atom above the lowest, with another gap and another ranking of the magnetic orders. In our tests, r²SCAN's volumes for metals with moments on uranium, plutonium or americium ran from 6% too small to 15% too large.", "The ground state's moments on neptunium are the spins alone, without the orbital moments that spin–orbit coupling brings. The real moments on neptunium, and their order, may be quite different, and in many such metals they vanish.", "DFT can miss strong correlation in the 5f bands of neptunium, so the real states at the Fermi level may be quite different.", "r²SCAN+rVV10 can give a metal moments that are too large, or that the real one lacks, and can choose the wrong order."], "caution": "The crystal's structure or ground state is in some doubt; see the notes after the results.", "values": {"band_gap_eV": 0.0}, "structure": {"origin_choice": 2, "cell": {"a": 4.472, "c": 8.99}, "sites": [["Np", "2c", 0.25, 0.25, 0.2716], ["Te", "2a", 0.75, 0.25, 0], ["Te", "2c", 0.25, 0.25, 0.6336]], "relaxed_in": "r²SCAN+rVV10", "starting_structure": "a calculated one from the Materials Project"}, "ground_state": {"method": "r²SCAN+rVV10", "program": "dft", "energy_above_hull_meV_per_atom": 0, "band_gap_eV": 0.0, "band_gap_with_spin_orbit_eV": 0.0, "magnetic_order": "ferromagnetic", "kind_of_order_is_decided_in_this_method": false}, "notes_on_the_results": {"notes": ["Neither spin has a gap at the Fermi level in HSE06.", "The remaining notes are on the crystal's structure and ground state.", "The magnetic order is undecided, since an order that lay near or below parallel spins in rougher runs has no final run on this structure.", "A distortion to a lower symmetry strains the crystal by up to 0.7%, which is averaged out in the structure that is given."]}, "run_times": {"this_property": ["HSE06 single point with band energies, 2 runs (6 atoms, 72 k-points, bands at 8 k-points, spin-polarised): 3.1 to 3.8 min each on 16 vCPUs (AMD EPYC).", "PBEsol+U single point, 5 runs (6 atoms, 18 k-points, spin-polarised): 7 to 41 s each on 4 vCPUs (AMD EPYC), summing to 1.9 min.", "PBEsol+U search for the lowest filling of the orbitals (6 atoms, 18 k-points, spin-polarised, light settings): 26 s on 4 vCPUs (AMD EPYC).", "Together these used 2.0 vCPU-hours."]}}